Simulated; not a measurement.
{"formula": "Ru2GaGe", "space_group": "P4/mmm", "property": "optical response and colour of a metal", "method": {"name": "r²SCAN", "program": "dft", "known_error": "In our tests on 21 metals, its reflectance near 633 nm missed the measured one by 4 percentage points in the median, but by 19 to 28 in copper, TiN and AuAl₂, and in an earlier test by 38 in VN."}, "notes": ["The spectrum is that of independent particles, without local fields or spin–orbit coupling. The free electrons' damping isn't calculated, but taken as 0.1 eV. The transitions between bands are smeared by 0.1 eV, and their lifetimes, which would smooth peaks and dips, are left out.", "A reflectance is a flat surface's at normal incidence, and the colour is that of its mirror reflection in daylight. They and ε are means over polarisations. The film is free-standing and has that mean ε, and the sunlight is AM1.5G. The sphere is far smaller than the wavelength, and a value for a range is a mean over photon energy. The dip is the lowest clear local minimum from 390 to 750 nm, and its place is only rough.", "The lowest plasmon is taken as the first energy at which ε₁ rises through zero with an ε₂ under 2, or under 5 if that zero is sharp. The strongest peak of energy loss can lie far higher."], "structure": {"cell": {"a": 2.999, "c": 6.01}, "sites": [["Ru", "2g", 0, 0, 0.256], ["Ga", "1c", 0.5, 0.5, 0], ["Ge", "1d", 0.5, 0.5, 0.5]], "relaxed_in": "r²SCAN", "starting_structure": "a calculated one from the Open Quantum Materials Database"}, "values": {"unscreened_plasma_energy_of_free_electrons_eV": 7.1, "least_unscreened_plasma_energy_over_polarisations_eV": 7.01, "polarisation_of_plasmon_and_onset": "none, as they are those of the mean ε", "lowest_plasmon_eV": 1.67, "interband_onset_eV": null, "width_of_clear_window_above_plasmon_eV": 0.0, "reflectance_percent": {"450 nm": 50, "550 nm": 40, "633 nm": 32, "650 nm": 30}, "permittivity_at_633_nm": {"ε1": 7.1, "ε2": 8.0}, "dip_in_reflectance": {"wavelength_nm": 710, "reflectance_percent": 26}, "interband_ε2": {"0.5 eV": 19, "0.75 eV": 5.5, "1 eV": 2.9, "1.25 eV": 1.9, "1.5 eV": 2.4, "2 eV": 8.0, "3 eV": 13, "5 eV": 7.1}, "colour_CIELAB": {"L*": 70, "a*": -4, "b*": -10, "C*": 11}, "sunlight_absorbed_by_an_opaque_piece_percent": 40, "daylight_through_a_10_nm_film_percent": 34, "width_of_hyperbolic_range_eV": 0.0, "absorption_of_a_small_sphere_in_water_um2_per_um3": {"400 to 700 nm": 13, "700 to 1350 nm": 12}, "mean_interband_ε2_from_800_to_2500_nm": 4.6}, "ground_state": {"method": "r²SCAN", "program": "dft", "energy_above_hull_meV_per_atom": 3, "magnetic_order": "none"}, "notes_on_the_results": {"notes": ["The free electrons' plasma energy is 7.10 eV (7.1 across c and 7.0 along c). With the transitions between bands, the lowest plasmon lies at 1.67 eV, where the mean ε₁ rises through zero and ε₂, with the free electrons' part, is 4.7. With such a loss a zero counts only if its width is under a fifth of its energy, and this one's width is 0.30 eV, which depends on the assumed damping. By axis, the lowest plasmons are: 1.68 eV across c and 1.65 eV along c.", "Up to 8 eV, the mean ε₂ of the transitions between bands has local peaks of 20 at 2.6 eV and 14 at 7.4 eV. It is already over 1 at 0.3 eV, the lowest energy that is looked at, so no onset is given. It is over 1 at the plasmon, so no clear window, in which it would stay under 1, opens there.", "Between 0.5 and 5 eV, a small sphere of it in water absorbs with its most prominent peak at 1.56 eV, where its cross-section for each volume is 41 μm² per μm³ and ε is −3.2 + 4.0i for the polarisation that absorbs most. By 5 eV that cross-section has risen further, to 54. The sphere's plasmon needs ε₁ near −3.5 and a small ε₂.", "From 4.65 eV to 4.79 eV, ε₁ is negative for one polarisation and positive for another, and that is the widest of several such stretches. But to count as hyperbolic it has to be larger in size than ε₂ in both, and no such range is 0.05 eV wide. Within that stretch it comes nearest at 4.73 eV, where ε is 0.23 + 8.1i across c and −0.21 + 7.8i along c."]}, "run_times": {"this_property": ["r²SCAN single point with independent-particle optics (4 atoms, 1,000 k-points, 58 bands, k·p interpolation between the k-points): 65 s on 4 vCPUs (AMD EPYC)."]}}